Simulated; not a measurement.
{"formula": "Mn3PtS8", "space_group": "R-3m", "property": "effective masses", "method": {"name": "r²SCAN+rVV10 without spin–orbit coupling or phonons, as the bare bands' conductivity masses, averaged over each edge's carriers at 300 K", "program": "The DFT code and BoltzTraP2 26.3.1", "known_error": "We have no test on magnets, whose masses depend strongly on the functional."}, "notes": ["A carrier's mass is the harmonic mean over directions.", "The distance to the next band is the least at one k-point, among the states within 0.1 eV of the edge.", "The masses are averaged over magnetic domains.", "Spin–orbit coupling on its heavy atoms can change the masses markedly.", "The moments are held in their order, which a real crystal may have lost at 300 K. Another order, even of nearly the same energy, can halve or double a heavy mass.", "The remaining notes are on the crystal's structure and ground state.", "A non-collinear magnetic order, of which none was calculated, may be lower.", "Without a U, the gap in r²SCAN+rVV10 of a compound with moments on an open d shell can be several times too narrow.", "r²SCAN+rVV10 can choose the wrong magnetic order, or give one to a crystal that really has none."], "caution": "The crystal's structure or ground state is in some doubt; see the notes after the results.", "structure": {"cell": {"a": 6.764, "c": 17.201}, "sites": [["Mn", "9d", 0.5, 0, 0.5], ["Pt", "3b", 0, 0, 0.5], ["S", "6c", 0, 0, 0.2426], ["S", "18h", 0.1641, 0.8359, 0.0902]], "relaxed_in": "r²SCAN+rVV10", "starting_structure": "a calculated one from the Alexandria database"}, "values": {"electron_mass_mₑ": 1.0, "electron_masses_by_direction_mₑ": {"in the ab plane": 0.8, "along c": 1.9}, "electron_density_of_states_mass_mₑ": 1.8, "effective_density_of_conduction_states_at_300_K_per_cm3": 5.8e+19, "distance_to_the_next_conduction_band_of_its_spin_eV": 0.06, "hole_mass_mₑ": 1.3, "hole_masses_by_direction_mₑ": {"in the ab plane": 1.7, "along c": 0.84}, "hole_density_of_states_mass_mₑ": 3.9, "effective_density_of_valence_states_at_300_K_per_cm3": 1.9e+20, "distance_to_the_next_valence_band_of_its_spin_eV": 0.0}, "ground_state": {"method": "r²SCAN+rVV10", "program": "dft", "energy_above_hull_meV_per_atom": 23, "magnetic_order": "antiferromagnetic"}, "notes_on_the_results": {"notes": ["The magnetic cell is twice as large as the crystal's primitive cell. That folds the bands, so the next band can be the same one, brought from another wavevector.", "The remaining notes are on the crystal's structure and ground state.", "The crystal's relaxation began in space group C2/m with 12 atoms in the primitive cell, and ended within 0.03 Å of the higher symmetry of space group R-3m.", "In its magnetic order, a distortion strains the crystal by up to 0.2% and shifts atoms by up to 0.01 Å, which is averaged out in the structure that is given."]}, "run_times": {"this_property": ["r²SCAN+rVV10 single point with band energies, 7 runs (24 atoms, 108 k-points, spin-polarised): from 55 s (bands at 1 k-point) to 3.6 min (bands at 320 k-points) on 16 vCPUs (AMD EPYC), summing to 17 min.", "BoltzTraP2, band interpolation and Boltzmann transport (24 atoms, 22 bands, 645 irreducible k-points): 43 s on 4 vCPUs (AMD EPYC).", "Together these used 4.6 vCPU-hours."]}}